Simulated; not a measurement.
{"formula": "NiPd3Zn4", "space_group": "I4/mmm", "property": "relaxed structure and formation energy", "method": {"name": "r²SCAN", "program": "dft", "known_error": "On alloys and other crystals with few anions or none in our tests, it missed measured formation enthalpies by 0.05 eV per atom and volumes by 1.5% on average. Its competing phases and elements may have used any of our builds. Put on one zero, their energies agreed within 0.13 meV per atom in nine of ten, but about one magnetic run in fifty ended in another state."}, "notes": ["A learned potential took the relaxation's first steps, and DFT finished it. No distortion of lower symmetry was looked for, except any that an order of spins or orbitals brings, so the crystal may be unstable against one.", "The hull is built from a list of measured and predicted phases of these elements, in the same method. Most of those were relaxed by a learned potential and then loosely by DFT, which in a few left the potential's cell as it was.", "In our tests the cohesive energies of 22 transition metals missed by 0.4 eV per atom on average, and a compound carries its elements' errors in proportion.", "The states at the Fermi level are averaged over about 0.1 eV.", "A label such as Pd1 counts that element's sites, in the structure's order.", "The formation energy is relative to ferromagnetic fcc Ni, fcc Pd (ferromagnetic in r²SCAN, unlike the real metal; the moments lower that metal by about 10 meV per Pd atom) and hcp Zn.", "Our list of phases has no other structure of this formula, so none was compared."], "caution": "Some of these results are doubtful; see the notes after them.", "structure": {"cell": {"a": 4.315, "c": 11.497}, "sites": [["Ni", "2a", 0, 0, 0], ["Pd", "2b", 0, 0, 0.5], ["Pd", "4e", 0, 0, 0.2457], ["Zn", "8g", 0, 0.5, 0.1207]], "relaxed_in": "r²SCAN", "before_relaxation": {"source": "a calculated one from the Alexandria database", "space_group": "I4/mmm", "cell": {"a": 4.398, "c": 11.576}, "sites": [["Ni", "2a", 0, 0, 0], ["Pd", "2b", 0, 0, 0.5], ["Pd", "4e", 0, 0, 0.2462], ["Zn", "8g", 0, 0.5, 0.1208]]}}, "values": {"formation_energy_eV_per_atom": -0.478, "energy_above_hull_meV_per_atom": 32, "cohesive_energy_eV_per_atom": 3.33, "band_gap_eV": 0.0, "states_at_fermi_level_per_eV_per_atom": 0.33, "unenhanced_sommerfeld_coefficient_mJ_per_K2_per_mol_of_atoms": 0.78, "density_g_per_cm3": 9.92, "volume_Å3_per_atom": 13.38, "magnetic_order": "none", "dimensions_of_bonding": 3, "is_polar": false, "nearest_neighbours_Å": {"Ni–Zn": 2.57, "Pd–Zn": 2.57}, "neighbours": {"Ni": "8 Zn at 2.57 Å and 2 Pd at 2.82 Å", "Pd1": "8 Zn at 2.57 Å and 2 Pd at 2.92 Å", "Pd2": "8 Zn (4 at 2.59 and 4 at 2.65 Å), 1 Ni at 2.82 Å and 5 Pd (1 at 2.92 and 4 at 3.05 Å)", "Zn": "2 Ni at 2.57 Å, 6 Pd (2 at 2.57, 2 at 2.59 and 2 at 2.65 Å) and 6 Zn (1 at 2.78, 1 at 2.97 and 4 at 3.05 Å)"}, "lowest_mixture_of_other_formulas": [{"formula": "PdZn", "space_group": "P4/mmm", "share_of_atoms": 0.75, "formation_energy_eV_per_atom": -0.596, "structure_is_from": "the Materials Project"}, {"formula": "NiZn", "space_group": "P4/mmm", "share_of_atoms": 0.25, "formation_energy_eV_per_atom": -0.254, "structure_is_from": "the Materials Project"}], "energy_above_that_mixture_meV_per_atom": 32}, "notes_on_the_results": {"notes": ["In a separate calculation of its elastic constants at 0 K, a strain lowered the structure's energy, so it came out mechanically unstable. These values are for it undistorted.", "No lower state came from starting with parallel or opposed spins."]}, "run_times": {"relaxation_and_ground_state": ["The learned potential PET-OMat, first guess at the structure, which DFT may not use (8 atoms): 10 s on 4 vCPUs (AMD EPYC).", "r²SCAN single point, 7 runs: from 8 s (8 atoms, 288 k-points, light settings) to 31 s (16 atoms, 144 k-points, spin-polarised, light settings) on 4 vCPUs (AMD EPYC), summing to 1.9 min.", "r²SCAN single point, 2 runs (16 atoms, 144 k-points, spin-polarised, light settings): 13 to 14 s each on 16 vCPUs (AMD EPYC).", "r²SCAN relaxation (8 atoms, 400 k-points, 5 steps): 20 s on 4 vCPUs (AMD EPYC).", "r²SCAN single point with band energies (8 atoms, 400 k-points, bands at 184 k-points): 23 s on 4 vCPUs (AMD EPYC).", "Together these used 18 vCPU-minutes."]}}